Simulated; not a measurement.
{"formula": "WCoRh2", "space_group": "Amm2", "property": "relaxed structure and formation energy", "method": {"name": "r²SCAN", "program": "dft", "known_error": "On magnetic metals in our tests, it missed measured formation enthalpies by 0.08 eV per atom and volumes by 2% on average. Its competing phases and elements may have used any of our builds. Put on one zero, their energies agreed within 0.13 meV per atom in nine of ten, but about one magnetic run in fifty ended in another state."}, "notes": ["A learned potential took the relaxation's first steps, and DFT finished it. No distortion of lower symmetry was looked for, except any that an order of spins or orbitals brings, so the crystal may be unstable against one.", "The values with spin–orbit coupling rest on a further run, with no atom moved and the spins started along c. All the others leave it out.", "The hull is built from a list of measured and predicted phases of these elements, in the same method. Most of those were relaxed by a learned potential and then loosely by DFT, which in a few left the potential's cell as it was.", "In our tests the cohesive energies of 22 transition metals missed by 0.4 eV per atom on average, and a compound carries its elements' errors in proportion.", "The states at the Fermi level are averaged over about 0.1 eV.", "A label such as W1 counts that element's sites, in the structure's order.", "The formation energy is relative to bcc W, ferromagnetic fcc Co (lower in r²SCAN than its usual form) and fcc Rh.", "Our list of phases has no other structure of this formula, so none was compared.", "r²SCAN puts the magnetic metals Cr, Fe and Co too low in energy beside many of their compounds, so one that has been made can seem unstable, most of all where that element is among its competing phases. In our tests, the formation energies of CoSb, Co₂P, Zr₂Co, HfCo₂, FeGe, FeSi and Cr₃Si lay about 0.1 to 0.2 eV per atom above measured ones, but those of Pt's alloys with Cr or Fe (CrPt₃, FePt, FePt₃ and Fe₃Pt) lay about as far below.", "r²SCAN can give a metal moments that are too large, or that the real one lacks, and can choose the wrong order."], "structure": {"cell": {"a": 4.294, "b": 5.381, "c": 9.287}, "sites": [["W", "2a", 0, 0, 0], ["W", "2b", 0.5, 0, 0.3309], ["Co", "4d", 0, 0.2467, 0.2481], ["Rh", "2a", 0, 0, 0.4968], ["Rh", "2b", 0.5, 0, 0.834], ["Rh", "4e", 0.5, 0.2492, 0.0895]], "relaxed_in": "r²SCAN", "before_relaxation": {"source": "a calculated one from the Open Quantum Materials Database", "space_group": "Amm2", "cell": {"a": 4.284, "b": 5.438, "c": 9.334}, "sites": [["W", "2a", 0, 0, 0], ["W", "2b", 0.5, 0, 0.3292], ["Co", "4d", 0, 0.2478, 0.2504], ["Rh", "2a", 0, 0, 0.4996], ["Rh", "2b", 0.5, 0, 0.8307], ["Rh", "4e", 0.5, 0.2499, 0.0878]]}}, "values": {"formation_energy_eV_per_atom": -0.149, "energy_above_hull_meV_per_atom": 49, "cohesive_energy_eV_per_atom": 6.04, "band_gap_eV": 0.0, "states_at_fermi_level_per_eV_per_atom": 0.48, "unenhanced_sommerfeld_coefficient_mJ_per_K2_per_mol_of_atoms": 1.13, "density_g_per_cm3": 13.89, "volume_Å3_per_atom": 13.41, "magnetic_order": "antiferromagnetic", "kind_of_order_is_decided_in_this_method": true, "net_moment_μB_per_formula_unit": 0.0, "formation_energy_with_spin_orbit_eV_per_atom": -0.142, "band_gap_with_spin_orbit_eV": 0.0, "states_at_fermi_level_with_spin_orbit_per_eV_per_atom": 0.49, "dimensions_of_bonding": 3, "is_polar": true, "nearest_neighbours_Å": {"Co–Rh": 2.6, "W–Rh": 2.61, "Rh–Rh": 2.64}, "neighbours": {"W1": "8 Rh (2 at 2.64, 4 at 2.66 and 2 at 2.69 Å) and 4 Co (2 at 2.66 and 2 at 2.71 Å) [anticuboctahedron]", "W2": "8 Rh at 2.61 to 2.75 Å and 4 Co at 2.64 Å [anticuboctahedron]", "Co": "6 Rh at 2.60 to 2.70 Å, 4 W (2 at 2.64, 1 at 2.66 and 1 at 2.71 Å) and 2 Co at 2.65 and 2.73 Å [anticuboctahedron]", "Rh1": "4 W (2 at 2.64 and 2 at 2.69 Å), 4 Co (2 at 2.66 and 2 at 2.70 Å) and 4 Rh at 2.68 Å [anticuboctahedron]", "Rh2": "4 Rh (2 at 2.64 and 2 at 2.73 Å), 4 W (2 at 2.64 and 2 at 2.69 Å) and 4 Co at 2.67 Å [anticuboctahedron]", "Rh3": "2 Co at 2.60 Å, 4 W (1 at 2.61, 2 at 2.66 and 1 at 2.75 Å) and 6 Rh at 2.64 to 2.73 Å [anticuboctahedron]"}, "shortest_distances_of_other_pairs_Å": {"W–W": 3.75}, "lowest_mixture_of_other_formulas": [{"formula": "WRh2", "space_group": "Pnma", "share_of_atoms": 0.75, "formation_energy_eV_per_atom": -0.264, "structure_is_from": "Alexandria"}, {"formula": "Co", "share_of_atoms": 0.25}], "energy_above_that_mixture_meV_per_atom": 49}, "run_times": {"relaxation_and_ground_state": ["The learned potential PET-OMat, first guess at the structure, which DFT may not use (8 atoms): 14 s on 4 vCPUs (Intel Xeon).", "r²SCAN single point, 6 runs (8 atoms): from 18 s (300 k-points, light settings) to 34 s (336 k-points, spin-polarised, light settings) on 4 vCPUs (Intel Xeon), summing to 2.6 min.", "r²SCAN single point, 12 runs (spin-polarised): from 10 s (8 atoms, 864 k-points) to 98 s (32 atoms, 84 k-points, light settings) on 16 vCPUs, summing to 6.3 min.", "r²SCAN relaxation, 3 runs (spin-polarised, 5 steps): from 29 s (8 atoms, 360 k-points) to 40 s (16 atoms, 180 k-points) on 16 vCPUs (Intel Xeon), summing to 1.7 min.", "r²SCAN single point with band energies (16 atoms, 432 k-points, bands at 195 k-points, spin-polarised): 39 s on 16 vCPUs (AMD EPYC).", "r²SCAN single point with density of states (16 atoms, 108 k-points, 864-point k-mesh for the density of states, spin-polarised): 21 s on 16 vCPUs (AMD EPYC).", "r²SCAN+SOC single point with density of states (16 atoms, 108 k-points, 864-point k-mesh for the density of states): 2.3 min on 16 vCPUs (Intel Xeon).", "Together these used 3.2 vCPU-hours."]}}